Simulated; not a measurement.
{"formula": "Ti", "space_group": "Ibam", "property": "relaxed structure and formation energy", "method": {"name": "r²SCAN", "program": "dft", "known_error": "On elements in our tests, it missed measured volumes by 1.5% on average. Its competing phases and elements may have used any of our builds. Put on one zero, their energies agreed within 0.13 meV per atom in nine of ten, but about one magnetic run in fifty ended in another state."}, "notes": ["A learned potential took the relaxation's first steps, and DFT finished it. No distortion of lower symmetry was looked for, except any that an order of spins or orbitals brings, so the crystal may be unstable against one.", "The hull is built from a list of measured and predicted phases of these elements, in the same method. Most of those were relaxed by a learned potential and then loosely by DFT, which in a few left the potential's cell as it was.", "In our tests the cohesive energies of 22 transition metals missed by 0.4 eV per atom on average, and a compound carries its elements' errors in proportion.", "The states at the Fermi level are averaged over about 0.1 eV.", "A label such as Ti1 counts that element's sites, in the structure's order."], "values": {"formation_energy_eV_per_atom": 0.006, "energy_above_hull_meV_per_atom": 12, "cohesive_energy_eV_per_atom": 4.68, "band_gap_eV": 0.0, "states_at_fermi_level_per_eV_per_atom": 1.0, "unenhanced_sommerfeld_coefficient_mJ_per_K2_per_mol_of_atoms": 2.35, "density_g_per_cm3": 4.6, "volume_Å3_per_atom": 17.29, "magnetic_order": "none", "dimensions_of_bonding": 3, "is_polar": false, "nearest_neighbours_Å": {"Ti–Ti": 2.72}, "neighbours": {"Ti1": "10 Ti (2 at 2.78 and 8 at 2.82 Å)", "Ti2": "13 Ti (9 at 2.72 to 2.91 and 4 at 3.40 to 3.50 Å)"}}, "measured": ["Measured on Ti (hex, P63/mmc): Sommerfeld coefficient 3.5 mJ/(K²·mol of atoms).", "Measured on Ti (P63/mmc): Sommerfeld coefficient 3.32 mJ/(K²·mol of atoms) (normal state, low-temperature specific heat).", "Measured on Ti (P63/mmc): band gap 0 eV (a metal, no gap).", "Measured on Ti (P63/mmc): cohesive energy 473 kJ/mol (heat of atomization).", "Measured on Ti (P63/mmc): cohesive energy 4.87 eV per atom (heat of atomization).", "Measured on Ti (P63/mmc): cohesive energy 473 kJ/mol (298 K).", "Measured on Ti (P63/mmc): density 4.5 g/cm³ (wire).", "Measured on Ti (P63/mmc): density 4540 kg/m³, or 4.54 g/cm³ (at STP).", "Measured on Ti (P63/mmc): volume 17.66 Å³/atom (diffraction).", "Measured on Ti (P63/mmc): volume 17.64 Å³/atom (diffraction)."], "structure": {"cell": {"a": 4.993, "b": 7.47, "c": 5.565}, "sites": [["Ti", "4a", 0, 0, 0.25], ["Ti", "8j", 0.0869, 0.323, 0]], "relaxed_in": "r²SCAN", "before_relaxation": {"source": "a calculated one from the Open Quantum Materials Database", "space_group": "Ibam", "cell": {"a": 4.957, "b": 7.419, "c": 5.567}, "sites": [["Ti", "4a", 0, 0, 0.25], ["Ti", "8j", 0.0833, 0.323, 0]]}}, "notes_on_the_results": {"notes": ["The formation energy is relative to ω-Ti (lower in r²SCAN than its usual form).", "The crystal lies 12 meV per atom above another structure of this formula, one from the Materials Project in space group P6/mmm. That structure has a formation energy of −0.006 eV per atom and 17.2 Å³ per atom, and is listed with 3 atoms in its primitive cell. On its own mesh of k-points, that structure's gap is zero in r²SCAN. The Materials Project or the COD lists a sample in that space group.", "No lower state came from starting with parallel or opposed spins."]}, "run_times": {"relaxation_and_ground_state": ["The learned potential PET-MAD, first guess at the structure, which DFT may not use (6 atoms): 13 s on 4 vCPUs (AMD EPYC).", "r²SCAN single point, 7 runs (6 atoms): from 7 s (7×7×7 k-mesh, light settings) to 30 s (7×7×7 k-mesh, spin-polarised, light settings) on 4 vCPUs (Intel Xeon), summing to 2.0 min.", "r²SCAN relaxation (6 atoms, 384 k-points, 7 steps): 19 s on 4 vCPUs (Intel Xeon).", "r²SCAN single point with band energies (6 atoms, 8×8×8 k-mesh, bands at 348 k-points): 8 s on 16 vCPUs (Intel Xeon).", "Together these used 12 vCPU-minutes."]}}